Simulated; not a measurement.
{"formula": "YTi5", "space_group": "P-62m", "property": "electric field gradients and quadrupole couplings", "method": {"name": "r²SCAN", "program": "dft", "known_error": "In our tests on 74 crystals, none a known magnet or with a U, 83 quadrupole couplings lay typically 10% from the measured ones, but small ones can be far off, and in four salts with nearly degenerate d orbitals Fe's Mössbauer splittings were mostly 1.6 to 3 times too large."}, "notes": ["The gradients are for atoms at rest. Vzz is the tensor's principal value of largest size. A coupling is the size of eQVzz/h, for the isotope's tabulated quadrupole moment Q (Stone, IAEA, INDC(NDS)-0833, 2021). A site's number counts its element's sites in the structure's order.", "The remaining notes are on the crystal's structure and ground state.", "r²SCAN can give a metal moments that are too large, or that the real one lacks, and can choose the wrong order."], "caution": "Some of these results are doubtful; see the notes after them.", "values": {"sites": {"Y": {"Vzz_1e21_V_per_m2": 3.93, "asymmetry": 0.23}, "Ti1": {"Vzz_1e21_V_per_m2": 0.15, "asymmetry": 0.67, "Vzz_axis": "along c", "isotope": "49Ti", "quadrupole_coupling_size_MHz": 0.896, "highest_NQR_line_MHz": 0.183}, "Ti2": {"Vzz_1e21_V_per_m2": -3.08, "asymmetry": 0.17, "Vzz_axis": "at right angles to c (towards a neighbouring Ti)", "isotope": "49Ti", "quadrupole_coupling_size_MHz": 18.4, "highest_NQR_line_MHz": 3.94}}}, "structure": {"cell": {"a": 5.361, "c": 4.746}, "sites": [["Y", "1a", 0, 0, 0], ["Ti", "2c", "1/3", "2/3", 0], ["Ti", "3g", 0.3778, 0, 0.5]], "relaxed_in": "r²SCAN", "starting_structure": "a calculated one from the Open Quantum Materials Database"}, "ground_state": {"method": "r²SCAN", "program": "dft", "energy_above_hull_meV_per_atom": 146, "magnetic_order": "antiferromagnetic"}, "notes_on_the_results": {"notes": ["At Y, a coarser mesh of k-points may change the gradient by up to a quarter, or by 0.04 × 10²¹ V/m² where it is small.", "The gradients are those of the magnetic state, whose order, uneven filling of the orbitals or slight distortion can give a site a gradient or an asymmetry that the structure's symmetry forbids. Where it makes a site's atoms differ, the largest is given. Vzz runs from −3.08 to −2.85 at Ti2. An NQR line leaves out the hyperfine field of that order, which would split it.", "The remaining notes are on the crystal's structure and ground state.", "In its magnetic order, a distortion strains the crystal by up to 0.3% and shifts atoms by up to 0.02 Å, which is averaged out in the structure that is given."]}, "run_times": {"this_property": ["r²SCAN single point with electric field gradients, 2 runs (6 atoms, spin-polarised): 2.8 min (1,536 k-points) and 6.1 min (3,240 k-points) on 16 vCPUs (AMD EPYC)."]}}